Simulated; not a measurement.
{"formula": "CaV2(PO4)3", "space_group": "C2", "property": "relaxed structure and formation energy", "method": {"name": "r²SCAN+U (U = 1 eV on V)", "program": "dft", "known_error": "On oxides and halides with a U in our tests, it missed measured formation enthalpies by 0.03 eV per atom and volumes by 1% on average. Its competing phases and elements may have used any of our builds. Put on one zero, their energies agreed within 0.13 meV per atom in nine of ten, but about one magnetic run in fifty ended in another state."}, "notes": ["A learned potential took the relaxation's first steps, and DFT finished it. No distortion of lower symmetry was looked for, except any that an order of spins or orbitals brings, so the crystal may be unstable against one.", "The hull is built from a list of measured and predicted phases of these elements, in the same method. Most of those were relaxed by a learned potential and then loosely by DFT, which in a few left the potential's cell as it was.", "The energies of the metals with a U, and of O₂, F₂ and Cl₂, each have a shift that is fitted to measured formation enthalpies.", "A label such as V1 counts that element's sites, in the structure's order.", "The formation energy is relative to fcc Ca, V's fitted energy, black P (measured enthalpies usually start from red P or else from white P, which lies higher) and O₂'s fitted energy.", "Its gap is called direct or indirect in the zone of the magnetic cell, which is twice as large as the crystal's primitive cell and folds its bands.", "In our tests on oxides, the gap in r²SCAN with a U missed measured ones by 0.5 eV on average, and was about as often too wide as too narrow.", "r²SCAN+U can choose the wrong magnetic order, or give one to a crystal that really has none.", "With a U, an order of the d orbitals can distort a crystal far more than it really does."], "caution": "Some of these results are doubtful; see the notes after them.", "structure": {"cell": {"a": 14.792, "b": 8.54, "c": 8.753, "beta": 124.6}, "sites": [["Ca", "4c", 0.249, 0, 0.2469], ["V", "4c", 0.1037, 0.0015, 0.8116], ["V", "4c", 0.1049, 0.5007, 0.3164], ["P", "2a", 0, 0.2118, 0], ["P", "2b", 0, 0.2881, 0.5], ["P", "4c", 0.1443, 0.6463, 0.9991], ["P", "4c", 0.1436, 0.8577, 0.5003], ["O", "4c", 0.0363, 0.9115, 0.3215], ["O", "4c", 0.0445, 0.5808, 0.8207], ["O", "4c", 0.0605, 0.1876, 0.6772], ["O", "4c", 0.0698, 0.3068, 0.1765], ["O", "4c", 0.0808, 0.1029, 0.9908], ["O", "4c", 0.0879, 0.3878, 0.5076], ["O", "4c", 0.1479, 0.619, 0.1728], ["O", "4c", 0.1502, 0.9043, 0.6757], ["O", "4c", 0.1531, 0.6793, 0.505], ["O", "4c", 0.1542, 0.8264, 0.9872], ["O", "4c", 0.2361, 0.9351, 0.4978], ["O", "4c", 0.2448, 0.5751, 0.011]], "relaxed_in": "r²SCAN+U (U = 1 eV on V)", "before_relaxation": {"source": "a guess, made by putting other elements into another crystal's structure, and relaxing or resizing it with learned potentials", "space_group": "R-3c", "cell": {"a": 8.517, "c": 21.633}, "sites": [["Ca", "6b", 0, 0, 0], ["V", "12c", 0, 0, 0.1456], ["P", "18e", 0.2877, 0, 0.25], ["O", "36f", 0.0171, 0.199, 0.1912], ["O", "36f", 0.0245, 0.189, 0.9148]]}}, "values": {"formation_energy_eV_per_atom": -2.705, "energy_above_hull_meV_per_atom": 1, "band_gap_eV": 0.45, "gap_is_direct": false, "least_direct_gap_eV": 0.49, "density_g_per_cm3": 3.12, "volume_Å3_per_atom": 12.64, "magnetic_order": "antiferromagnetic", "kind_of_order_is_decided_in_this_method": true, "net_moment_μB_per_formula_unit": 0.0, "dimensions_of_bonding": 3, "is_polar": false, "nearest_neighbours_Å": {"P–O": 1.51, "V–O": 1.86, "Ca–O": 2.34}, "neighbours": {"Ca": "6 O at 2.34 to 2.40 Å", "V1": "6 O at 1.86 to 1.98 Å [VO₆ octahedron, angles 82 to 96°]", "V2": "6 O at 1.94 to 2.07 Å [VO₆ octahedron, angles 81 to 96°]", "P1, P2, P3 and P4": "4 O at 1.51 to 1.55 Å", "O1, O2, O3, O4, O7 and O8": "1 P at 1.51 to 1.54 Å and 1 V at 1.86 to 1.98 Å (P–O–V 150 to 156°)", "O5, O6, O9, O10, O11 and O12": "1 P at 1.52 to 1.55 Å, 1 V at 1.96 to 2.07 Å (P–O–V 136 to 143°) and 1 Ca at 2.34 to 2.40 Å"}, "shortest_distances_of_other_pairs_Å": {"Ca–V": 3.14}, "lowest_mixture_of_other_formulas": [{"formula": "CaV2(P2O7)2", "space_group": "P-1", "share_of_atoms": 0.583, "formation_energy_eV_per_atom": -2.69, "structure_is_by_analogy": true}, {"formula": "Ca(VO)2(PO4)2", "space_group": "Fdd2", "share_of_atoms": 0.417, "formation_energy_eV_per_atom": -2.728, "structure_is_from": "the Materials Project"}], "energy_above_that_mixture_meV_per_atom": 1}, "notes_on_the_results": {"notes": ["The crystal's structure is within 0.1 Å of space group R32.", "The crystal's relaxation began in space group R-3c with 36 atoms in the primitive cell, and didn't keep that symmetry.", "Through its 6 O, Ca shares faces with 2 V, and corners with 6 P. Through its 6 O, each V shares a face with 1 Ca, and corners with 6 P. Through its 4 O, each P shares corners with 2 Ca and 4 V.", "Occupations of the d shells' natural orbitals, out of 1 for each spin, with U = 1 eV on V: V2, majority 0.98, 0.97, 0.23, 0.21, 0.14 and minority 0.20, 0.19, 0.10, 0.07, 0.06; V1, majority 0.98, 0.31, 0.30, 0.24, 0.23 and minority 0.27 × 2, 0.17 × 2, 0.11.", "The electrons with a U may settle in several states, and this is the lowest that a search found in this cell. The orbitals with a U have less symmetry than the starting structure, and the atoms were free to follow."]}, "run_times": {"relaxation_and_ground_state": ["The learned potential PET-OMat, first guess at the structure, which DFT may not use (36 atoms): 17 s on 4 vCPUs (AMD EPYC).", "r²SCAN+U single point (36 atoms, 3×3×3 k-mesh, spin-polarised): 55 s on 4 vCPUs (AMD EPYC).", "r²SCAN+U search for the lowest filling of the orbitals, 2 runs (36 atoms, spin-polarised, light settings): 6.9 min (6 k-points) and 9.2 min (9 k-points) on 4 vCPUs (AMD EPYC).", "r²SCAN+U search for the lowest filling of the orbitals (72 atoms, 3 k-points, spin-polarised, light settings): 50 s on 16 vCPUs (AMD EPYC).", "r²SCAN+U single point, 3 runs (36 atoms, 3×3×3 k-mesh, spin-polarised): 44 s to 1.9 min each on 4 vCPUs (AMD EPYC), summing to 4.4 min.", "r²SCAN+U single point, 26 runs: from 19 s (36 atoms, 48 k-points, light settings) to 1.9 min (36 atoms, 128 k-points, spin-polarised) on 16 vCPUs (AMD EPYC), summing to 25 min.", "r²SCAN+U relaxation, 9 runs (spin-polarised): from 1.8 min (36 atoms, 108 k-points, 2 steps) to 13 min (36 atoms, 108 k-points, 19 steps) on 16 vCPUs (AMD EPYC), summing to 34 min.", "r²SCAN+U single point with band energies, 2 runs (72 atoms, 60 k-points, spin-polarised): 3.7 min (bands at 42 k-points) and 5.4 min (bands at 65 k-points) on 16 vCPUs (AMD EPYC).", "Together these used 20 vCPU-hours."]}}